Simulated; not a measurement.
{"series": "A film of a polar (Pca2₁) fluorite-type crystal (001), 8 cation planes thick, at the polar bulk's lattice, between W(110) electrodes", "what_changes": "the film", "about": "These values are gathered from the members' own records, and the series may have further members that aren't given here. A pair of members is compared in the methods that have both. The methods disagree on it if two put it in opposite orders, each by more than any stated margin, and it's otherwise too close to tell if one is within that margin. Signs are counted likewise. A percentage is null where the mean size is within the margin. Agreement between methods doesn't show that they're right.", "quantities": [{"quantity": "the electron barrier at the top electrode, with the polarisation pointing towards it, with HSE06's band edges, in eV", "methods_and_checks": ["Each is a shorted, periodic stack at 0 K, relaxed in r²SCAN+rVV10 in VASP from one domain, with interfaces that the learned potential PET-MAD proposed. The other methods are single points on that structure. The electrodes are strained onto the film, by amounts and in cells that can differ between members. An alloy is one ordered arrangement. A stack with an electrode of pure Fe, Co or Ni has collinear spin, and any other has no spin, even if it's magnetic. A barrier is the distance from the Fermi level to the film's band edge, extrapolated to its outermost cations along the straight line of the electrostatic potential at its middle's atoms, whose slope is the field. In a polar (001) fluorite that line is fitted with a tail from each face, which falls to 31% a plane, so its field is the one that the middle would have without the faces' distortions. The values with HSE06's edges are r²SCAN+rVV10's, moved by HSE06's shift of the edge in the film's bulk, so for one bulk their changes are r²SCAN+rVV10's own. These ideal interfaces miss our marks against measured ones, which are rough, oxidised and full of defects. Our 52 barriers with HSE06's edges are a mean of 0.6 eV (28%) off, counting three that we couldn't calculate as wholly wrong, and their changes between electrodes 0.47 eV (94%), with 71% of signs right. In GaN the Fermi level always came out too near the valence band, by up to 1.2 eV. In our own tests, HSE06 in the whole stack differed from its edges alone by a mean of 0.15 eV, and by up to 0.7 (25%). An electrode twice as thick moved two stacks' barriers by up to 0.07 eV (3%), and Quantum ESPRESSO matched VASP's PBEsol barriers to a mean of 0.01 eV (under 1%). Faces of nearly the same energy can have very different barriers, and the search can miss a lower one. Between HfO₂, Hf₀.₅Zr₀.₅O₂ and ZrO₂ on one electrode, beyond the usual shift between those films, 30% of the barriers differed by over 0.25 eV (14% of their mean), and the worst by 2.5 eV, which can reverse the change on switching. So such a difference may come from the face that was found, and not from the film or electrode."], "members": [{"member": "HfO₂", "note": "Its cell has 79 Å², with an electrode strained by up to 2%.", "HSE06's edges on r²SCAN+rVV10's line-up": 2.79}, {"member": "Hf₀.₅Zr₀.₅O₂", "note": "Its cell has 79 Å², with an electrode strained by up to 2%.", "HSE06's edges on r²SCAN+rVV10's line-up": 2.46}, {"member": "ZrO₂", "note": "Its cell has 80 Å², with an electrode strained by up to 3%.", "HSE06's edges on r²SCAN+rVV10's line-up": 2.34}]}, {"quantity": "the electron barrier at the top electrode, with the polarisation pointing towards it, in eV", "methods_and_checks": ["Each is a shorted, periodic stack at 0 K, relaxed in r²SCAN+rVV10 in VASP from one domain, with interfaces that the learned potential PET-MAD proposed. The other methods are single points on that structure. The electrodes are strained onto the film, by amounts and in cells that can differ between members. An alloy is one ordered arrangement. A stack with an electrode of pure Fe, Co or Ni has collinear spin, and any other has no spin, even if it's magnetic. A barrier is the distance from the Fermi level to the film's band edge, extrapolated to its outermost cations along the straight line of the electrostatic potential at its middle's atoms, whose slope is the field. In a polar (001) fluorite that line is fitted with a tail from each face, which falls to 31% a plane, so its field is the one that the middle would have without the faces' distortions. These ideal interfaces miss our marks against measured ones, which are rough, oxidised and full of defects. Our 52 barriers with HSE06's edges are a mean of 0.6 eV (28%) off, counting three that we couldn't calculate as wholly wrong, and their changes between electrodes 0.47 eV (94%), with 71% of signs right. In GaN the Fermi level always came out too near the valence band, by up to 1.2 eV. In our own tests, HSE06 in the whole stack differed from its edges alone by a mean of 0.15 eV, and by up to 0.7 (25%). An electrode twice as thick moved two stacks' barriers by up to 0.07 eV (3%), and Quantum ESPRESSO matched VASP's PBEsol barriers to a mean of 0.01 eV (under 1%). Faces of nearly the same energy can have very different barriers, and the search can miss a lower one. Between HfO₂, Hf₀.₅Zr₀.₅O₂ and ZrO₂ on one electrode, beyond the usual shift between those films, 30% of the barriers differed by over 0.25 eV (14% of their mean), and the worst by 2.5 eV, which can reverse the change on switching. So such a difference may come from the face that was found, and not from the film or electrode."], "members": [{"member": "HfO₂", "note": "Its cell has 79 Å², with an electrode strained by up to 2%.", "r²SCAN+rVV10": 2.36, "PBEsol": 2.06, "LDA": 1.96, "RPBE": 2.19, "TASK": 2.86}, {"member": "Hf₀.₅Zr₀.₅O₂", "note": "Its cell has 79 Å², with an electrode strained by up to 2%.", "r²SCAN+rVV10": 2.04, "PBEsol": 1.74, "LDA": 1.69, "RPBE": 1.82, "TASK": 2.4}, {"member": "ZrO₂", "note": "Its cell has 80 Å², with an electrode strained by up to 3%.", "r²SCAN+rVV10": 1.93, "PBEsol": 1.64, "LDA": 1.59, "RPBE": 1.71, "TASK": 2.26}], "agreement": {"margin": 0.05, "all methods": {"on_each_member's_sign": {"agree": 3, "disagree": 0}, "on_each_pair's_order": {"agree": 3, "disagree": 0}}, "PBEsol against r²SCAN+rVV10": {"on_each_member's_sign": {"agree": 3, "disagree": 0}, "on_each_pair's_order": {"agree": 3, "disagree": 0}, "mean_difference": -0.297, "mean_absolute_difference_as_percent_of_the_mean_size": 14.1, "mean_absolute_difference_in_changes_between_members_as_percent_of_their_mean_size": 2.3}, "LDA against r²SCAN+rVV10": {"on_each_member's_sign": {"agree": 3, "disagree": 0}, "on_each_pair's_order": {"agree": 3, "disagree": 0}, "mean_difference": -0.363, "mean_absolute_difference_as_percent_of_the_mean_size": 17.2, "mean_absolute_difference_in_changes_between_members_as_percent_of_their_mean_size": 14.0}, "RPBE against r²SCAN+rVV10": {"on_each_member's_sign": {"agree": 3, "disagree": 0}, "on_each_pair's_order": {"agree": 3, "disagree": 0}, "mean_difference": -0.203, "mean_absolute_difference_as_percent_of_the_mean_size": 9.6, "mean_absolute_difference_in_changes_between_members_as_percent_of_their_mean_size": 11.6}, "TASK against r²SCAN+rVV10": {"on_each_member's_sign": {"agree": 3, "disagree": 0}, "on_each_pair's_order": {"agree": 3, "disagree": 0}, "mean_difference": 0.397, "mean_absolute_difference_as_percent_of_the_mean_size": 18.8, "mean_absolute_difference_in_changes_between_members_as_percent_of_their_mean_size": 39.5}}}, {"quantity": "the electron barrier at the top electrode, with the polarisation pointing away from it, with HSE06's band edges, in eV", "methods_and_checks": ["Each is a shorted, periodic stack at 0 K, relaxed in r²SCAN+rVV10 in VASP from one domain, with interfaces that the learned potential PET-MAD proposed. The other methods are single points on that structure. The electrodes are strained onto the film, by amounts and in cells that can differ between members. An alloy is one ordered arrangement. A stack with an electrode of pure Fe, Co or Ni has collinear spin, and any other has no spin, even if it's magnetic. A barrier is the distance from the Fermi level to the film's band edge, extrapolated to its outermost cations along the straight line of the electrostatic potential at its middle's atoms, whose slope is the field. In a polar (001) fluorite that line is fitted with a tail from each face, which falls to 31% a plane, so its field is the one that the middle would have without the faces' distortions. The values with HSE06's edges are r²SCAN+rVV10's, moved by HSE06's shift of the edge in the film's bulk, so for one bulk their changes are r²SCAN+rVV10's own. These ideal interfaces miss our marks against measured ones, which are rough, oxidised and full of defects. Our 52 barriers with HSE06's edges are a mean of 0.6 eV (28%) off, counting three that we couldn't calculate as wholly wrong, and their changes between electrodes 0.47 eV (94%), with 71% of signs right. In GaN the Fermi level always came out too near the valence band, by up to 1.2 eV. In our own tests, HSE06 in the whole stack differed from its edges alone by a mean of 0.15 eV, and by up to 0.7 (25%). An electrode twice as thick moved two stacks' barriers by up to 0.07 eV (3%), and Quantum ESPRESSO matched VASP's PBEsol barriers to a mean of 0.01 eV (under 1%). Faces of nearly the same energy can have very different barriers, and the search can miss a lower one. Between HfO₂, Hf₀.₅Zr₀.₅O₂ and ZrO₂ on one electrode, beyond the usual shift between those films, 30% of the barriers differed by over 0.25 eV (14% of their mean), and the worst by 2.5 eV, which can reverse the change on switching. So such a difference may come from the face that was found, and not from the film or electrode."], "members": [{"member": "HfO₂", "note": "Its cell has 79 Å², with an electrode strained by up to 2%.", "HSE06's edges on r²SCAN+rVV10's line-up": 2.3}, {"member": "Hf₀.₅Zr₀.₅O₂", "note": "Its cell has 79 Å², with an electrode strained by up to 2%.", "HSE06's edges on r²SCAN+rVV10's line-up": 1.98}, {"member": "ZrO₂", "note": "Its cell has 80 Å², with an electrode strained by up to 3%.", "HSE06's edges on r²SCAN+rVV10's line-up": 1.99}]}, {"quantity": "the electron barrier at the top electrode, with the polarisation pointing away from it, in eV", "methods_and_checks": ["Each is a shorted, periodic stack at 0 K, relaxed in r²SCAN+rVV10 in VASP from one domain, with interfaces that the learned potential PET-MAD proposed. The other methods are single points on that structure. The electrodes are strained onto the film, by amounts and in cells that can differ between members. An alloy is one ordered arrangement. A stack with an electrode of pure Fe, Co or Ni has collinear spin, and any other has no spin, even if it's magnetic. A barrier is the distance from the Fermi level to the film's band edge, extrapolated to its outermost cations along the straight line of the electrostatic potential at its middle's atoms, whose slope is the field. In a polar (001) fluorite that line is fitted with a tail from each face, which falls to 31% a plane, so its field is the one that the middle would have without the faces' distortions. These ideal interfaces miss our marks against measured ones, which are rough, oxidised and full of defects. Our 52 barriers with HSE06's edges are a mean of 0.6 eV (28%) off, counting three that we couldn't calculate as wholly wrong, and their changes between electrodes 0.47 eV (94%), with 71% of signs right. In GaN the Fermi level always came out too near the valence band, by up to 1.2 eV. In our own tests, HSE06 in the whole stack differed from its edges alone by a mean of 0.15 eV, and by up to 0.7 (25%). An electrode twice as thick moved two stacks' barriers by up to 0.07 eV (3%), and Quantum ESPRESSO matched VASP's PBEsol barriers to a mean of 0.01 eV (under 1%). Faces of nearly the same energy can have very different barriers, and the search can miss a lower one. Between HfO₂, Hf₀.₅Zr₀.₅O₂ and ZrO₂ on one electrode, beyond the usual shift between those films, 30% of the barriers differed by over 0.25 eV (14% of their mean), and the worst by 2.5 eV, which can reverse the change on switching. So such a difference may come from the face that was found, and not from the film or electrode."], "members": [{"member": "HfO₂", "note": "Its cell has 79 Å², with an electrode strained by up to 2%.", "r²SCAN+rVV10": 1.88, "PBEsol": 1.61, "LDA": 1.52, "RPBE": 1.73, "TASK": 2.35}, {"member": "Hf₀.₅Zr₀.₅O₂", "note": "Its cell has 79 Å², with an electrode strained by up to 2%.", "r²SCAN+rVV10": 1.56, "PBEsol": 1.3, "LDA": 1.25, "RPBE": 1.37, "TASK": 1.88}, {"member": "ZrO₂", "note": "Its cell has 80 Å², with an electrode strained by up to 3%.", "r²SCAN+rVV10": 1.58, "PBEsol": 1.32, "LDA": 1.28, "RPBE": 1.37, "TASK": 1.89}], "agreement": {"margin": 0.05, "all methods": {"on_each_member's_sign": {"agree": 3, "disagree": 0}, "on_each_pair's_order": {"agree": 2, "disagree": 0, "too_close_to_tell": 1}}, "PBEsol against r²SCAN+rVV10": {"on_each_member's_sign": {"agree": 3, "disagree": 0}, "on_each_pair's_order": {"agree": 2, "disagree": 0, "too_close_to_tell": 1}, "mean_difference": -0.263, "mean_absolute_difference_as_percent_of_the_mean_size": 15.7, "mean_absolute_difference_in_changes_between_members_as_percent_of_their_mean_size": 3.1}, "LDA against r²SCAN+rVV10": {"on_each_member's_sign": {"agree": 3, "disagree": 0}, "on_each_pair's_order": {"agree": 2, "disagree": 0, "too_close_to_tell": 1}, "mean_difference": -0.323, "mean_absolute_difference_as_percent_of_the_mean_size": 19.3, "mean_absolute_difference_in_changes_between_members_as_percent_of_their_mean_size": 18.7}, "RPBE against r²SCAN+rVV10": {"on_each_member's_sign": {"agree": 3, "disagree": 0}, "on_each_pair's_order": {"agree": 2, "disagree": 0, "too_close_to_tell": 1}, "mean_difference": -0.183, "mean_absolute_difference_as_percent_of_the_mean_size": 11.0, "mean_absolute_difference_in_changes_between_members_as_percent_of_their_mean_size": 18.8}, "TASK against r²SCAN+rVV10": {"on_each_member's_sign": {"agree": 3, "disagree": 0}, "on_each_pair's_order": {"agree": 2, "disagree": 0, "too_close_to_tell": 1}, "mean_difference": 0.367, "mean_absolute_difference_as_percent_of_the_mean_size": 21.9, "mean_absolute_difference_in_changes_between_members_as_percent_of_their_mean_size": 50.0}}}, {"quantity": "the upward polarisation in the film's middle, as a share of the bulk's at the same strain, after relaxing from the upward state", "methods_and_checks": ["Each is a shorted, periodic stack at 0 K, relaxed in r²SCAN+rVV10 in VASP from one domain, with interfaces that the learned potential PET-MAD proposed. The other methods are single points on that structure. The electrodes are strained onto the film, by amounts and in cells that can differ between members. An alloy is one ordered arrangement. A stack with an electrode of pure Fe, Co or Ni has collinear spin, and any other has no spin, even if it's magnetic. The barriers' changes on switching also miss our mark. Eight are a mean of 0.7 eV (130%) from measured ones, which is worse than guessing no change. SrRuO₃'s screening length on BaTiO₃ is 2.1 and 3.4 times two measured ones. An electrode twice as thick moved two stacks' changes by 0.05 eV (14 and 10%). Faces of nearly the same energy can have very different barriers, and the search can miss a lower one. Between HfO₂, Hf₀.₅Zr₀.₅O₂ and ZrO₂ on one electrode, beyond the usual shift between those films, 30% of the barriers differed by over 0.25 eV (14% of their mean), and the worst by 2.5 eV, which can reverse the change on switching. So such a difference may come from the face that was found, and not from the film or electrode."], "members": [{"member": "HfO₂", "note": "Its cell has 79 Å², with an electrode strained by up to 2%.", "r²SCAN+rVV10": 1.07}, {"member": "Hf₀.₅Zr₀.₅O₂", "note": "Its cell has 79 Å², with an electrode strained by up to 2%.", "r²SCAN+rVV10": 1.07}, {"member": "ZrO₂", "note": "Its cell has 80 Å², with an electrode strained by up to 3%.", "r²SCAN+rVV10": 1.05}]}, {"quantity": "the top electrode's electron barrier with the polarisation pointing away from it, less that with it pointing towards it, in eV", "methods_and_checks": ["Each is a shorted, periodic stack at 0 K, relaxed in r²SCAN+rVV10 in VASP from one domain, with interfaces that the learned potential PET-MAD proposed. The other methods are single points on that structure. The electrodes are strained onto the film, by amounts and in cells that can differ between members. An alloy is one ordered arrangement. A stack with an electrode of pure Fe, Co or Ni has collinear spin, and any other has no spin, even if it's magnetic. A barrier is the distance from the Fermi level to the film's band edge, extrapolated to its outermost cations along the straight line of the electrostatic potential at its middle's atoms, whose slope is the field. In a polar (001) fluorite that line is fitted with a tail from each face, which falls to 31% a plane, so its field is the one that the middle would have without the faces' distortions. A cubic electrode on a perovskite starts from one registry in both polarities, and otherwise each polarity has its own lowest interfaces. A change in their bonding can outweigh the imperfect screening, and reverse the sign. The barriers' changes on switching also miss our mark. Eight are a mean of 0.7 eV (130%) from measured ones, which is worse than guessing no change. SrRuO₃'s screening length on BaTiO₃ is 2.1 and 3.4 times two measured ones. An electrode twice as thick moved two stacks' changes by 0.05 eV (14 and 10%). Faces of nearly the same energy can have very different barriers, and the search can miss a lower one. Between HfO₂, Hf₀.₅Zr₀.₅O₂ and ZrO₂ on one electrode, beyond the usual shift between those films, 30% of the barriers differed by over 0.25 eV (14% of their mean), and the worst by 2.5 eV, which can reverse the change on switching. So such a difference may come from the face that was found, and not from the film or electrode."], "members": [{"member": "HfO₂", "note": "Its cell has 79 Å², with an electrode strained by up to 2%.", "r²SCAN+rVV10": -0.48, "PBEsol": -0.45, "LDA": -0.44, "RPBE": -0.46, "TASK": -0.51}, {"member": "Hf₀.₅Zr₀.₅O₂", "note": "Its cell has 79 Å², with an electrode strained by up to 2%.", "r²SCAN+rVV10": -0.48, "PBEsol": -0.44, "LDA": -0.43, "RPBE": -0.45, "TASK": -0.51}, {"member": "ZrO₂", "note": "Its cell has 80 Å², with an electrode strained by up to 3%.", "r²SCAN+rVV10": -0.34, "PBEsol": -0.32, "LDA": -0.32, "RPBE": -0.34, "TASK": -0.37}], "agreement": {"margin": 0.05, "all methods": {"on_each_member's_sign": {"agree": 3, "disagree": 0}, "on_each_pair's_order": {"agree": 2, "disagree": 0, "too_close_to_tell": 1}}, "PBEsol against r²SCAN+rVV10": {"on_each_member's_sign": {"agree": 3, "disagree": 0}, "on_each_pair's_order": {"agree": 2, "disagree": 0, "too_close_to_tell": 1}, "mean_difference": 0.03, "mean_absolute_difference_as_percent_of_the_mean_size": 6.9, "mean_absolute_difference_in_changes_between_members_as_percent_of_their_mean_size": 14.3}, "LDA against r²SCAN+rVV10": {"on_each_member's_sign": {"agree": 3, "disagree": 0}, "on_each_pair's_order": {"agree": 2, "disagree": 0, "too_close_to_tell": 1}, "mean_difference": 0.0367, "mean_absolute_difference_as_percent_of_the_mean_size": 8.5, "mean_absolute_difference_in_changes_between_members_as_percent_of_their_mean_size": 21.4}, "RPBE against r²SCAN+rVV10": {"on_each_member's_sign": {"agree": 3, "disagree": 0}, "on_each_pair's_order": {"agree": 2, "disagree": 0, "too_close_to_tell": 1}, "mean_difference": 0.0167, "mean_absolute_difference_as_percent_of_the_mean_size": 3.8, "mean_absolute_difference_in_changes_between_members_as_percent_of_their_mean_size": 21.4}, "TASK against r²SCAN+rVV10": {"on_each_member's_sign": {"agree": 3, "disagree": 0}, "on_each_pair's_order": {"agree": 2, "disagree": 0, "too_close_to_tell": 1}, "mean_difference": -0.03, "mean_absolute_difference_as_percent_of_the_mean_size": 6.9, "mean_absolute_difference_in_changes_between_members_as_percent_of_their_mean_size": 0.0}}}, {"quantity": "the top electrode's effective screening length, in Å", "methods_and_checks": ["Each is a shorted, periodic stack at 0 K, relaxed in r²SCAN+rVV10 in VASP from one domain, with interfaces that the learned potential PET-MAD proposed. The other methods are single points on that structure. The electrodes are strained onto the film, by amounts and in cells that can differ between members. An alloy is one ordered arrangement. A stack with an electrode of pure Fe, Co or Ni has collinear spin, and any other has no spin, even if it's magnetic. A barrier is the distance from the Fermi level to the film's band edge, extrapolated to its outermost cations along the straight line of the electrostatic potential at its middle's atoms, whose slope is the field. In a polar (001) fluorite that line is fitted with a tail from each face, which falls to 31% a plane, so its field is the one that the middle would have without the faces' distortions. The effective screening length is ε₀ times the barrier's change on switching, over the displacement field's. A cubic electrode on a perovskite starts from one registry in both polarities, and otherwise each polarity has its own lowest interfaces. A change in their bonding can outweigh the imperfect screening, and reverse the sign. The barriers' changes on switching also miss our mark. Eight are a mean of 0.7 eV (130%) from measured ones, which is worse than guessing no change. SrRuO₃'s screening length on BaTiO₃ is 2.1 and 3.4 times two measured ones. An electrode twice as thick moved two stacks' changes by 0.05 eV (14 and 10%). Faces of nearly the same energy can have very different barriers, and the search can miss a lower one. Between HfO₂, Hf₀.₅Zr₀.₅O₂ and ZrO₂ on one electrode, beyond the usual shift between those films, 30% of the barriers differed by over 0.25 eV (14% of their mean), and the worst by 2.5 eV, which can reverse the change on switching. So such a difference may come from the face that was found, and not from the film or electrode."], "members": [{"member": "HfO₂", "note": "Its cell has 79 Å², with an electrode strained by up to 2%.", "r²SCAN+rVV10": -0.036}, {"member": "Hf₀.₅Zr₀.₅O₂", "note": "Its cell has 79 Å², with an electrode strained by up to 2%.", "r²SCAN+rVV10": -0.035}, {"member": "ZrO₂", "note": "Its cell has 80 Å², with an electrode strained by up to 3%.", "r²SCAN+rVV10": -0.026}]}, {"quantity": "the field along the polarisation, in MV/cm", "methods_and_checks": ["Each is a shorted, periodic stack at 0 K, relaxed in r²SCAN+rVV10 in VASP from one domain, with interfaces that the learned potential PET-MAD proposed. The other methods are single points on that structure. The electrodes are strained onto the film, by amounts and in cells that can differ between members. An alloy is one ordered arrangement. A stack with an electrode of pure Fe, Co or Ni has collinear spin, and any other has no spin, even if it's magnetic. A barrier is the distance from the Fermi level to the film's band edge, extrapolated to its outermost cations along the straight line of the electrostatic potential at its middle's atoms, whose slope is the field. In a polar (001) fluorite that line is fitted with a tail from each face, which falls to 31% a plane, so its field is the one that the middle would have without the faces' distortions. A cubic electrode on a perovskite starts from one registry in both polarities, and otherwise each polarity has its own lowest interfaces. A change in their bonding can outweigh the imperfect screening, and reverse the sign. The barriers' changes on switching also miss our mark. Eight are a mean of 0.7 eV (130%) from measured ones, which is worse than guessing no change. SrRuO₃'s screening length on BaTiO₃ is 2.1 and 3.4 times two measured ones. An electrode twice as thick moved two stacks' changes by 0.05 eV (14 and 10%). Faces of nearly the same energy can have very different barriers, and the search can miss a lower one. Between HfO₂, Hf₀.₅Zr₀.₅O₂ and ZrO₂ on one electrode, beyond the usual shift between those films, 30% of the barriers differed by over 0.25 eV (14% of their mean), and the worst by 2.5 eV, which can reverse the change on switching. So such a difference may come from the face that was found, and not from the film or electrode."], "members": [{"member": "HfO₂", "note": "Its cell has 79 Å², with an electrode strained by up to 2%.", "r²SCAN+rVV10": 2.75, "PBEsol": 2.57, "LDA": 2.54, "RPBE": 2.62, "TASK": 2.93}, {"member": "Hf₀.₅Zr₀.₅O₂", "note": "Its cell has 79 Å², with an electrode strained by up to 2%.", "r²SCAN+rVV10": 2.71, "PBEsol": 2.51, "LDA": 2.47, "RPBE": 2.58, "TASK": 2.92}, {"member": "ZrO₂", "note": "Its cell has 80 Å², with an electrode strained by up to 3%.", "r²SCAN+rVV10": 1.94, "PBEsol": 1.83, "LDA": 1.78, "RPBE": 1.92, "TASK": 2.09}], "agreement": {"margin": 0.3, "all methods": {"on_each_member's_sign": {"agree": 3, "disagree": 0}, "on_each_pair's_order": {"agree": 2, "disagree": 0, "too_close_to_tell": 1}}, "PBEsol against r²SCAN+rVV10": {"on_each_member's_sign": {"agree": 3, "disagree": 0}, "on_each_pair's_order": {"agree": 2, "disagree": 0, "too_close_to_tell": 1}, "mean_difference": -0.163, "mean_absolute_difference_as_percent_of_the_mean_size": 6.6, "mean_absolute_difference_in_changes_between_members_as_percent_of_their_mean_size": 11.1}, "LDA against r²SCAN+rVV10": {"on_each_member's_sign": {"agree": 3, "disagree": 0}, "on_each_pair's_order": {"agree": 2, "disagree": 0, "too_close_to_tell": 1}, "mean_difference": -0.203, "mean_absolute_difference_as_percent_of_the_mean_size": 8.2, "mean_absolute_difference_in_changes_between_members_as_percent_of_their_mean_size": 9.9}, "RPBE against r²SCAN+rVV10": {"on_each_member's_sign": {"agree": 3, "disagree": 0}, "on_each_pair's_order": {"agree": 2, "disagree": 0, "too_close_to_tell": 1}, "mean_difference": -0.0933, "mean_absolute_difference_as_percent_of_the_mean_size": 3.8, "mean_absolute_difference_in_changes_between_members_as_percent_of_their_mean_size": 13.6}, "TASK against r²SCAN+rVV10": {"on_each_member's_sign": {"agree": 3, "disagree": 0}, "on_each_pair's_order": {"agree": 2, "disagree": 0, "too_close_to_tell": 1}, "mean_difference": 0.18, "mean_absolute_difference_as_percent_of_the_mean_size": 7.3, "mean_absolute_difference_in_changes_between_members_as_percent_of_their_mean_size": 7.4}}}]}